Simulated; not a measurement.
{"film": "amorphous InGaZnO₄ of low density (5.24 g/cm³)", "defect": "an oxygen vacancy", "method": "Plane-wave PAW DFT in VASP 6.6.1, with the potentials In_d, Ga_d_GW, Zn, O and H, at 450 eV, in a periodic amorphous cell of about 72 metal atoms, made self-consistent at the one k-point (¼, ¼, ¼). Each run begins with a rough one in PBEsol, which in a charged cell gives a BRMIX warning, as it starts from neutral atoms. Every run is a single point at a structure that r²SCAN relaxed in our DFT code, in a cell that a learned potential had quenched. A defect's structure is a minimum from a search about one site. It needn't be the lowest there, nor its charge the stable one. The cell has one defect for about 100 O, and a uniform background cancels any charge. Its O are matched to the perfect film's by the least movement, which also names any vacant site, and a distance from the defect is from the nearest of that site and its H. r²SCAN and LAK are meta-GGAs, and HSE06 is a screened hybrid. A hyperfine coupling, as ESR or ENDOR sees it, is between the cell's one unpaired electron and a nucleus, with the atoms at rest, scalar relativity and no spin–orbit coupling. It has an isotropic (Fermi contact) part and a dipolar one, and its principal values include both. The core's polarisation is included for O, and left out for the metals. The nuclear g-factors are 5.586 for ¹H, −0.758 for ¹⁷O, 1.231 for ¹¹⁵In, 1.344 for ⁶⁹Ga and 0.350 for ⁶⁷Zn, from PySCF's table. An atom's spin is that within its own sphere, so the atoms' spins add up to less than one, and H's small sphere holds only about 37% of a neutral H atom's. The spread is the share of the atoms over which the spin lies, by the participation ratio of their spins' sizes. The pattern's standard deviation is that in field of all the ESR lines together, resolved splittings included, from the couplings of all the cell's In, Ga and H, taken as those isotopes, over all directions, at a g of 2 and in a much greater field. It isn't one line's width, and where one nucleus gives most of it, ESR may see separate lines. In, Ga and Zn count as bonded to O within 2.65, 2.35 and 2.5 Å, and to H within 2.45, 2.2 and 2.25, and H to O within 1.3.", "film's_making": "The film is modelled by 8 cubic, periodic and stoichiometric cells of 168 atoms, with no surface and no hydrogen of their own. A learned potential cooled each from a melt, at 10 K/ps from 1,900 to 700 K, in a swollen box that it then released, which left it less dense, with wider voids. r²SCAN relaxed the cells to zero pressure, though a cube keeps a shear stress of about 1 GPa, and aged them: it put a vacancy (neutral, and +2) or a proton at each O, or a hydride beside each metal atom, relaxed, undid that and relaxed again, and kept any form that was over 0.04 eV lower with no O–O or metal–metal bond. A wider search can still find lower ones. A sputtered or ALD film isn't made so, and its structure may differ.", "known_errors": "Such a form is almost never the stable one, and many sites have none. Of about 2,100, 99% lay over the mean of the two neighbouring charges in HSE06, and a neutral H atom by 1.7 to 3.2 eV. In eight small radicals in r²SCAN, each element's largest principal values were on average within 3% of those of PySCF with all electrons. In another, whose spin lies in a p orbital of O, r²SCAN's isotropic part there was 50% too large, and HSE06's 4%. At a Zn with spin in its d shell, the core's term that is left out can exceed the isotropic coupling. In six defects' cells in r²SCAN, four k-points moved the largest isotropic coupling by at most 3%, though in three the gap closed, so a larger cell, which wasn't tried, might not hold the electron so. LAK's and HSE06's values are at r²SCAN's structure, and would differ at their own. No second code has repeated a film.", "lab_check": "Against the largest principal values at ten nuclei, of interstitial Zn in ZnSe, H in CaF₂, muonium in MgO and the radicals ZnH, GaO and InO, HSE06's median miss was 5%, with eight within 30%, which passes our bars of 15% and three quarters. r²SCAN's was 5%, and LAK's 6%. But the only Ga and In among them, in GaO and InO, were 46 and 68% too small in HSE06, 30 and 44% in r²SCAN, and 10 and 12% in LAK. We found no measured coupling of a vacancy, or in a film.", "series": "Hyperfine couplings: oxygen vacancies in amorphous InGaZnO₄ of low density (5.24 g/cm³)", "cell": {"name": "cell 8, site 78", "atoms_with_no_defect": "In24 Ga24 Zn24 O96", "side_Å": 13.34, "film's_density_g/cm³": 5.24}, "charge": "+1", "metals_about_the_vacant_site_in_the_perfect_film": "GaZn2", "electrons": "one more than O²⁻, OH⁻, H⁻ and H₂ need", "spin's_spread": {"r²SCAN": 0.044, "LAK": 0.047, "HSE06": 0.039}, "atom_with_the_most_spin_in_its_sphere": {"r²SCAN": "Ga 43", "LAK": "Ga 43", "HSE06": "Ga 43"}, "nuclei,_which_are_any_H_and_the_atoms_with_the_most_spin_or_contact_density": [{"nucleus": "⁶⁹Ga of atom 43", "neighbours": "O at 1.82, 1.84 and 1.86 Å; nearest metal Zn at 3.13 Å", "from_the_defect_Å": 1.84, "in_the_perfect_film": "O at 1.83, 1.83, 1.84 and 1.88 Å; nearest metal Zn at 3.10 Å", "moved_from_there_Å": 0.06, "spin_in_s,_p_and_d": {"r²SCAN": "0.070 0.080 0.011", "LAK": "0.069 0.077 0.010", "HSE06": "0.072 0.083 0.013"}, "isotropic_coupling_MHz": {"r²SCAN": 1346, "LAK": 1348, "HSE06": 1361}, "principal_values_MHz": {"r²SCAN": [1289, 1292, 1457], "LAK": [1287, 1291, 1466], "HSE06": [1302, 1305, 1477]}}, {"nucleus": "¹⁷O of atom 165", "neighbours_(and_how_many_O_each_metal_has)": "Ga at 1.82 Å (3 O), Zn at 2.01 Å (4 O), In at 2.06 Å (6 O)", "from_the_defect_Å": 2.92, "in_the_perfect_film": "Ga at 1.83 Å (4 O), Zn at 1.98 Å (4 O), In at 2.05 Å (6 O)", "moved_from_there_Å": 0.06, "spin_in_s,_p_and_d": {"r²SCAN": "0.006 0.094 0.000", "LAK": "0.007 0.098 0.000", "HSE06": "0.007 0.092 0.000"}, "isotropic_coupling_MHz": {"r²SCAN": -55.3, "LAK": -59.6, "HSE06": -55.3}, "principal_values_MHz": {"r²SCAN": [-36.3, -36.8, -92.7], "LAK": [-41.2, -42.0, -95.5], "HSE06": [-36.3, -36.9, -92.5]}}, {"nucleus": "⁶⁷Zn of atom 64", "neighbours": "O at 1.93, 1.94 and 2.06 Å; nearest metal Zn at 2.86 Å", "from_the_defect_Å": 1.97, "in_the_perfect_film": "O at 1.96, 1.96, 1.97 and 2.08 Å; nearest metal Zn at 2.81 Å", "moved_from_there_Å": 0.07, "spin_in_s,_p_and_d": {"r²SCAN": "0.029 0.030 0.007", "LAK": "0.028 0.030 0.009", "HSE06": "0.031 0.031 0.006"}, "isotropic_coupling_MHz": {"r²SCAN": 132, "LAK": 121, "HSE06": 134}, "principal_values_MHz": {"r²SCAN": [125, 128, 144], "LAK": [113, 116, 134], "HSE06": [126, 129, 146]}}, {"nucleus": "¹⁷O of atom 132", "neighbours_(and_how_many_O_each_metal_has)": "Ga at 1.84 Å (3 O), Ga at 1.88 Å (4 O), Zn at 2.06 Å (4 O)", "from_the_defect_Å": 2.85, "in_the_perfect_film": "Ga at 1.84 Å (4 O), Ga at 1.85 Å (4 O), Zn at 2.06 Å (4 O)", "moved_from_there_Å": 0.08, "spin_in_s,_p_and_d": {"r²SCAN": "0.006 0.031 0.000", "LAK": "0.006 0.034 0.000", "HSE06": "0.007 0.030 0.000"}, "isotropic_coupling_MHz": {"r²SCAN": -58.8, "LAK": -58.2, "HSE06": -59.1}, "principal_values_MHz": {"r²SCAN": [-52.2, -52.6, -71.6], "LAK": [-51.8, -51.9, -70.8], "HSE06": [-52.4, -52.9, -71.9]}}, {"nucleus": "⁶⁹Ga of atom 24", "neighbours": "O at 1.82, 1.83, 1.88 and 1.89 Å; nearest metal Zn at 3.16 Å", "from_the_defect_Å": 4.67, "in_the_perfect_film": "O at 1.82, 1.83, 1.85 and 1.89 Å; nearest metal Zn at 3.15 Å", "moved_from_there_Å": 0.04, "spin_in_s,_p_and_d": {"r²SCAN": "0.004 0.005 0.001", "LAK": "0.004 0.005 0.001", "HSE06": "0.004 0.005 0.001"}, "isotropic_coupling_MHz": {"r²SCAN": 83.9, "LAK": 76.7, "HSE06": 76.6}, "principal_values_MHz": {"r²SCAN": [80.5, 80.6, 90.7], "LAK": [73.1, 73.1, 83.8], "HSE06": [73.2, 73.3, 83.5]}}, {"nucleus": "¹¹⁵In of atom 12", "neighbours": "O at 2.14, 2.18, 2.22, 2.23, 2.27 and 2.51 Å; nearest metal Ga at 2.97 Å", "from_the_defect_Å": 5.29, "in_the_perfect_film": "O at 2.15, 2.17, 2.18, 2.22, 2.30 and 2.53 Å; nearest metal Ga at 2.98 Å", "moved_from_there_Å": 0.03, "spin_in_s,_p_and_d": {"r²SCAN": "0.002 0.000 0.000", "LAK": "0.002 0.000 0.000", "HSE06": "0.002 0.000 0.000"}, "isotropic_coupling_MHz": {"r²SCAN": 61.5, "LAK": 47.6, "HSE06": 48.4}, "principal_values_MHz": {"r²SCAN": [60.9, 61.1, 62.6], "LAK": [46.8, 47.1, 48.8], "HSE06": [47.7, 47.9, 49.4]}}], "ESR_pattern's_standard_deviation_mT": {"whole": {"r²SCAN": 54.6, "LAK": 54.5, "HSE06": 55.0}, "without_the_nucleus_that_adds_most": {"r²SCAN": 9.3, "LAK": 7.5, "HSE06": 7.3}}, "run_times": ["r²SCAN single point with spin, and hyperfine couplings, in VASP (167 atoms): 1,476 s on 16 vCPUs (Intel Xeon).", "LAK single point with spin, and hyperfine couplings, in VASP (167 atoms): 2,228 s on 16 vCPUs (Intel Xeon).", "HSE06 single point with spin, and hyperfine couplings, in VASP (167 atoms): 3,435 s on 32 vCPUs (Intel Xeon)."]}